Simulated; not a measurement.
{"formula": "Ho2O2S", "space_group": "P-3m1", "property": "elastic stiffness", "method": {"name": "r²SCAN, from the stresses under strains of about 1% with the atoms relaxed, at 0 K", "program": "our DFT code", "known_error": "In our tests of r²SCAN on semiconductors and insulators without moments, the bulk modulus was typically 6% from the measured one (167 crystals), and the shear modulus 4%, mostly too high (57)."}, "notes": ["The constants are the independent ones, in Voigt's notation, with x along a and y in the plane of a and b.", "The first three moduli are a polycrystal's, as Hill's means of Reuss's and Voigt's bounds, and they give the sound speeds and the Debye temperature. The hydrostatic bulk modulus is a single crystal's, in the limit of zero pressure. The minimum conductivity is Cahill's estimate of what vibrations alone would carry in the same solid fully disordered, at high temperature, and isn't the crystal's.", "An elastically stable crystal can still have unstable vibrations.", "With 4f held in the core, any softening from those electrons' order or their response to a strain is left out. In our tests on 19 such crystals of trivalent lanthanides, eight of them elements, the bulk modulus was typically 4% from the measured one.", "The remaining notes are on the crystal's structure and ground state.", "Ho is calculated as trivalent, with its 4f electrons held in the core, so their moment and levels are left out. Its PAW file is pslibrary's, regenerated with an added f projector that was set by agreement with VASP.", "The gap in r²SCAN is usually too narrow, but the 4f levels that are left out, above all Pr's and Tb's, can really lie inside a wide gap, and make the real one narrower still."], "caution": "The crystal's structure or ground state is in some doubt; see the notes after the results.", "values": {"bulk_modulus_GPa": 134, "shear_modulus_GPa": 74.5, "young_modulus_GPa": 189, "poisson_ratio": 0.27, "elastically_stable": true, "elastic_constants_GPa": {"C11": 228, "C12": 98.8, "C13": 83.4, "C33": 223, "C44": 87.1, "C14": 5.5}, "density_g_per_cm3": 8.15, "hydrostatic_bulk_modulus_GPa": 134, "bulk_modulus_bounds_GPa": [134, 134], "shear_modulus_bounds_GPa": [73.7, 75.4], "universal_anisotropy_index": 0.11, "bulk_over_shear_modulus": 1.8, "young_moduli_along_x_y_z_GPa": [173, 173, 181], "linear_compressibilities_along_x_y_z_per_TPa": [2.37, 2.37, 2.71], "longitudinal_sound_speed_km_per_s": 5.36, "transverse_sound_speed_km_per_s": 3.02, "mean_sound_speed_km_per_s": 3.36, "debye_temperature_K": 397, "minimum_lattice_thermal_conductivity_W_per_m_K": 1.0}, "measured": ["Measured: density 8.02 g/cm³ (X-ray)."], "structure": {"cell": {"a": 3.761, "c": 6.551}, "sites": [["Ho", "2d", "1/3", "2/3", 0.2834], ["O", "2d", "1/3", "2/3", 0.6289], ["S", "1a", 0, 0, 0]], "relaxed_in": "r²SCAN", "starting_structure": "a calculated one from the Materials Project"}, "ground_state": {"method": "r²SCAN", "program": "our DFT code", "energy_above_hull_meV_per_atom": 0, "magnetic_order_without_4f_moments": "none"}, "notes_on_the_results": {"notes": ["The remaining notes are on the crystal's structure and ground state.", "Learned potentials relaxed some other structures of this formula and put them higher, and DFT didn't calculate them, so one may still be lower."]}, "run_times": {"this_property": ["Our DFT code, r²SCAN relaxation in a fixed cell for the elastic constants, 4 runs (5 atoms, 288 k-points, 4 steps): 15 to 19 s each on 4 vCPUs (AMD EPYC), summing to 71 s."]}}